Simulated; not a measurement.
{"formula": "Ca2LaSn", "space_group": "P4/mmm", "property": "orbital make-up of the electronic states", "method": {"name": "r²SCAN, with Löwdin's projections of the states", "program": "our DFT code", "known_error": "In our tests on 61 crystals, our DFT code and VASP agreed within 0.05 eV on a centre and 1 point on a share nine times in ten, but another choice of orbitals often changes a share by 10 to 60% of itself, and typically moves a centre by 0.1 eV, or by 0.3 for an early metal's d and 0.7 for a metal's p."}, "notes": ["Our DFT code projects the states on free atoms' orbitals, made orthogonal by Löwdin's method, and our own script averages over energy, so counts and shares are approximate.", "A shell's centre is the mean energy of the middle 80% of its filled states, over all its element's atoms, and its marks are the means around their 10% and 90% points. Its count includes its share of the bonds, so a formally empty shell has one too.", "Energies are from the Fermi level, and states are counted down to −12 eV, or −17 for La 5d, Sn 5s and Sn 5p. A shell may have gaps between its marks, so its centre is a mean and needn't be a level. Weight in a distant band can pull a mark far out, and the centre too.", "Densities of states are of both spins, and are converged to about 5%, except beside narrow peaks and in dips. Those at the Fermi level are averaged over about 0.1 eV, so beside a steep edge they take in its tail.", "The rest of the states lies in shells that aren't named, such as most elements' outer s, or in no orbital, as between the atoms. Most metals' empty p shells aren't projected on, so their neighbours' counts and shares take in part of that weight.", "The empty d shell of Ca is projected on for the shares, and not for the counts.", "The d shells of Ca and La are wide enough to take in part of the neighbours' states, so their weight in the filled states and at the Fermi level can be too high.", "The f shell of La is empty in the free atom, so its count is mixed in from other states, and its weight in the filled states and at the Fermi level depends much on the projection.", "These states are calculated without spin–orbit coupling, which would split Sn 5p."], "caution": "The crystal's structure or ground state is in some doubt; see the notes after the results.", "structure": {"cell": {"a": 4.982, "c": 5.23}, "sites": [["Ca", "2e", 0, 0.5, 0.5], ["La", "1a", 0, 0, 0], ["Sn", "1c", 0.5, 0.5, 0]], "relaxed_in": "r²SCAN", "starting_structure": "a calculated one from the Alexandria database"}, "values": {"filled_shells": {"La 5d": {"electrons_per_atom": 2.7, "centre_eV": -1.45, "lower_mark_eV": -3.9, "upper_mark_eV": -0.3}, "La 4f": {"electrons_per_atom": 0.1, "centre_eV": -1.01, "lower_mark_eV": -2.6, "upper_mark_eV": -0.2}, "Sn 5s": {"electrons_per_atom": 1.6, "centre_eV": -7.21, "lower_mark_eV": -7.5, "upper_mark_eV": -6.1}, "Sn 5p": {"electrons_per_atom": 3.7, "centre_eV": -1.91, "lower_mark_eV": -3.0, "upper_mark_eV": -1.0}}, "states_at_the_fermi_level_per_eV_per_atom": 0.54, "mean_states_per_eV_per_atom_in_ranges_from_the_fermi_level": {"−1.5 to 0 eV": 0.63, "−0.3 to 0 eV": 0.47, "0 to 0.3 eV": 0.81, "0 to 1.5 eV": 1.31}, "shares_at_the_fermi_level_percent": {"La 5d": 49, "Ca 3d": 29, "Sn 5p": 7, "La 4f": 4, "the rest": 11}, "states_at_the_fermi_level_per_eV_per_atom_of_its_element": {"Ca 3d": 0.31, "La 5d": 1.05, "La 4f": 0.079, "Sn 5s": 0.004, "Sn 5p": 0.15}}, "ground_state": {"method": "r²SCAN", "program": "our DFT code", "energy_above_hull_meV_per_atom": 94, "magnetic_order": "antiferromagnetic"}, "notes_on_the_results": {"notes": ["Within 1.5 eV of the Fermi level the density of states, per eV and atom and averaged over about 0.1 eV, is highest (3.60) at the upper end of that range. Within 1.5 eV of the Fermi level it is lowest (0.32) at −0.50 eV.", "The remaining notes are on the crystal's structure and ground state.", "Only some starts reach its moments, and DFT often gives such a metal moments that the real one lacks, so this one's may not be real."]}, "run_times": {"this_property": ["Our DFT code, r²SCAN single point with density of states, 4 runs (8 atoms, 7×7×7 k-mesh, 13×13×13 k-mesh for the density of states, spin-polarised): 22 to 29 s each on 16 vCPUs (AMD EPYC), summing to 1.8 min.", "Of these, the runs added for the analysis of the shells (methods run: r²SCAN) used 15 vCPU-minutes.", "Of these, the runs added for the analysis of the Fermi level (methods run: r²SCAN) used 14 vCPU-minutes.", "A calculation may also rest on runs that weren't added for it."]}}